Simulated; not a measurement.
{"series": "the reactions of one O vacancy (at O237, a vacancy of O) in a stack of amorphous HfO₂ on amorphous In₂O₃, by the reagent", "what_changes": "the reagent", "about": "These values are gathered from the members' own records, and the series may have further members that aren't given here. A pair of members is compared in the methods that have both. The methods disagree on it if two put it in opposite orders, each by more than any stated margin, and it's otherwise too close to tell if one is within that margin. Signs are counted likewise. A percentage is null where the mean size is within the margin. Agreement between methods doesn't show that they're right.", "quantities": [{"quantity": "the barrier from the start, in eV", "methods_and_checks": [{"for": ["H that leaves", "a proton that strips its H"], "about": "Plane-wave PAW DFT, with waves that fade out about a cutoff of 510 eV and end at 561, the one k-point (¼, ¼, ¼) and 0.01 eV of Gaussian smearing. A learned potential proposed each route, and r²SCAN and HSE06 each relaxed its ends and its elastic band, unless a member's note says otherwise. The other hybrids are single points on HSE06's path, and the other functionals on r²SCAN's. Each member has its own lowest route, so the partner atoms can differ, as well as what the series changes. A route has a start and an end. Each is this route's own local minimum, with the reactants or the products side by side, and their lowest form can lie well under it. Against 10 measured activation energies of H₂'s reaction with dangling bonds and of the H's loss, with zero-point terms, HSE06 was 0.35 eV off on average (16% of their size). That missed our marks, but beat predicting no change between like cases. The others' mean misses were: HISS 0.36 eV (17%), r²SCAN 0.39 eV (18%). At the Si and Ge of a channel, its barriers counted from H₂ in the gas were on average 0.33 eV too low (21%), and its energies to free an H atom 0.48 eV too high (18%). Some of the measured barriers count from H₂ dissolved in the oxide, which could move that first error by 0.1 eV (6%) either way. Those are all in Si, SiGe, SiC or SiO₂, and no other material's, passivant's or step's energy was checked."}, {"for": ["H₂"], "about": "Plane-wave PAW DFT, with waves that fade out about a cutoff of 510 eV and end at 561, the one k-point (¼, ¼, ¼) and 0.01 eV of Gaussian smearing. A learned potential proposed each route, and r²SCAN and HSE06 each relaxed its ends and its elastic band, unless a member's note says otherwise. The other hybrids are single points on HSE06's path, and the other functionals on r²SCAN's. Each member has its own lowest route, so the partner atoms can differ, as well as what the series changes. A route has a start and an end. Each is this route's own local minimum, with the reactants or the products side by side, and their lowest form can lie well under it. A site alone was relaxed once from the clean stack's structure, with no search for lower forms. Against 10 measured activation energies of H₂'s reaction with dangling bonds and of the H's loss, with zero-point terms, HSE06 was 0.35 eV off on average (16% of their size). That missed our marks, but beat predicting no change between like cases. The others' mean misses were: HISS 0.36 eV (17%), r²SCAN 0.39 eV (18%). At the Si and Ge of a channel, its barriers counted from H₂ in the gas were on average 0.33 eV too low (21%), and its energies to free an H atom 0.48 eV too high (18%). Some of the measured barriers count from H₂ dissolved in the oxide, which could move that first error by 0.1 eV (6%) either way. Those are all in Si, SiGe, SiC or SiO₂, and no other material's, passivant's or step's energy was checked."}], "members": [{"member": "H that leaves", "note": "The step is H in the O vacancy → the vacancy + H on a nearby anion, in a cell of charge +1. In HSE06 the program warned that an end may lie above its minimum, which would make the barrier from it too low. In r²SCAN another route's end, with the products placed otherwise, lies 0.28 eV under this one's, so the barrier from there is that much higher. The two paths differ in whether In13–O174, In13–O90 and In38–O126 change, so some of the functionals' spread may come from that.", "HSE06": 1.17, "HISS": 1.4, "r²SCAN": 1.13}, {"member": "H₂", "note": "The step is the O vacancy + H₂ → 2 H on its cations. The two paths differ in whether O129–Hf131 and In3–H252 change, so some of the functionals' spread may come from that.", "HSE06": 1.18, "HISS": 1.22, "r²SCAN": 1.13, "r²SCAN+rVV10": 1.12, "RPBE": 1.21}, {"member": "a proton that strips its H", "note": "The step is H in the O vacancy + H on a nearby anion → the vacancy + H₂, in a cell of charge +2. In r²SCAN another route's start, with the reactants placed otherwise, lies 0.37 eV under this one's, so the barrier from there is that much higher. The two paths differ in whether O129–Hf147 changes, so some of the functionals' spread may come from that.", "HSE06": 0.78, "HISS": 0.87, "r²SCAN": 0.68}], "agreement": {"margin": 0.05, "all methods": {"on_each_member's_sign": {"agree": 3, "disagree": 0}, "on_each_pair's_order": {"agree": 2, "disagree": 0, "too_close_to_tell": 1}}, "HISS against HSE06": {"on_each_member's_sign": {"agree": 3, "disagree": 0}, "on_each_pair's_order": {"agree": 2, "disagree": 0, "too_close_to_tell": 1}, "mean_difference": 0.12, "mean_absolute_difference_as_percent_of_the_mean_size": 11.5, "mean_absolute_difference_in_changes_between_members_as_percent_of_their_mean_size": 47.5}, "r²SCAN against HSE06": {"on_each_member's_sign": {"agree": 3, "disagree": 0}, "on_each_pair's_order": {"agree": 2, "disagree": 0, "too_close_to_tell": 1}, "mean_difference": -0.0633, "mean_absolute_difference_as_percent_of_the_mean_size": 6.1, "mean_absolute_difference_in_changes_between_members_as_percent_of_their_mean_size": 15.0}}}, {"quantity": "the reverse barrier, in eV", "methods_and_checks": [{"for": ["H that leaves", "a proton that strips its H"], "about": "Plane-wave PAW DFT, with waves that fade out about a cutoff of 510 eV and end at 561, the one k-point (¼, ¼, ¼) and 0.01 eV of Gaussian smearing. A learned potential proposed each route, and r²SCAN and HSE06 each relaxed its ends and its elastic band, unless a member's note says otherwise. The other hybrids are single points on HSE06's path, and the other functionals on r²SCAN's. Each member has its own lowest route, so the partner atoms can differ, as well as what the series changes. A route has a start and an end. Each is this route's own local minimum, with the reactants or the products side by side, and their lowest form can lie well under it. Against 10 measured activation energies of H₂'s reaction with dangling bonds and of the H's loss, with zero-point terms, HSE06 was 0.35 eV off on average (16% of their size). That missed our marks, but beat predicting no change between like cases. The others' mean misses were: HISS 0.36 eV (17%), r²SCAN 0.39 eV (18%). At the Si and Ge of a channel, its barriers counted from H₂ in the gas were on average 0.33 eV too low (21%), and its energies to free an H atom 0.48 eV too high (18%). Some of the measured barriers count from H₂ dissolved in the oxide, which could move that first error by 0.1 eV (6%) either way. Those are all in Si, SiGe, SiC or SiO₂, and no other material's, passivant's or step's energy was checked."}, {"for": ["H₂"], "about": "Plane-wave PAW DFT, with waves that fade out about a cutoff of 510 eV and end at 561, the one k-point (¼, ¼, ¼) and 0.01 eV of Gaussian smearing. A learned potential proposed each route, and r²SCAN and HSE06 each relaxed its ends and its elastic band, unless a member's note says otherwise. The other hybrids are single points on HSE06's path, and the other functionals on r²SCAN's. Each member has its own lowest route, so the partner atoms can differ, as well as what the series changes. A route has a start and an end. Each is this route's own local minimum, with the reactants or the products side by side, and their lowest form can lie well under it. A site alone was relaxed once from the clean stack's structure, with no search for lower forms. Against 10 measured activation energies of H₂'s reaction with dangling bonds and of the H's loss, with zero-point terms, HSE06 was 0.35 eV off on average (16% of their size). That missed our marks, but beat predicting no change between like cases. The others' mean misses were: HISS 0.36 eV (17%), r²SCAN 0.39 eV (18%). At the Si and Ge of a channel, its barriers counted from H₂ in the gas were on average 0.33 eV too low (21%), and its energies to free an H atom 0.48 eV too high (18%). Some of the measured barriers count from H₂ dissolved in the oxide, which could move that first error by 0.1 eV (6%) either way. Those are all in Si, SiGe, SiC or SiO₂, and no other material's, passivant's or step's energy was checked."}], "members": [{"member": "H that leaves", "note": "The step is H in the O vacancy → the vacancy + H on a nearby anion, in a cell of charge +1. In HSE06 the program warned that an end may lie above its minimum, which would make the barrier from it too low. In r²SCAN another route's end, with the products placed otherwise, lies 0.28 eV under this one's, so the barrier from there is that much higher. The two paths differ in whether In13–O174, In13–O90 and In38–O126 change, so some of the functionals' spread may come from that.", "HSE06": 1.3, "HISS": 1.4, "r²SCAN": 1.17}, {"member": "H₂", "note": "The step is the O vacancy + H₂ → 2 H on its cations. The two paths differ in whether O129–Hf131 and In3–H252 change, so some of the functionals' spread may come from that.", "HSE06": 1.11, "HISS": 1.35, "r²SCAN": 1.01, "r²SCAN+rVV10": 1.01, "RPBE": 0.73}, {"member": "a proton that strips its H", "note": "The step is H in the O vacancy + H on a nearby anion → the vacancy + H₂, in a cell of charge +2. In r²SCAN another route's start, with the reactants placed otherwise, lies 0.37 eV under this one's, so the barrier from there is that much higher. The two paths differ in whether O129–Hf147 changes, so some of the functionals' spread may come from that.", "HSE06": 0.21, "HISS": 0.31, "r²SCAN": 0.2}], "agreement": {"margin": 0.05, "all methods": {"on_each_member's_sign": {"agree": 3, "disagree": 0}, "on_each_pair's_order": {"agree": 2, "disagree": 0, "too_close_to_tell": 1}}, "HISS against HSE06": {"on_each_member's_sign": {"agree": 3, "disagree": 0}, "on_each_pair's_order": {"agree": 2, "disagree": 0, "too_close_to_tell": 1}, "mean_difference": 0.147, "mean_absolute_difference_as_percent_of_the_mean_size": 16.8, "mean_absolute_difference_in_changes_between_members_as_percent_of_their_mean_size": 12.8}, "r²SCAN against HSE06": {"on_each_member's_sign": {"agree": 3, "disagree": 0}, "on_each_pair's_order": {"agree": 3, "disagree": 0}, "mean_difference": -0.08, "mean_absolute_difference_as_percent_of_the_mean_size": 9.2, "mean_absolute_difference_in_changes_between_members_as_percent_of_their_mean_size": 11.0}}}, {"quantity": "the reaction energy, in eV", "methods_and_checks": [{"for": ["H that leaves", "a proton that strips its H"], "about": "Plane-wave PAW DFT, with waves that fade out about a cutoff of 510 eV and end at 561, the one k-point (¼, ¼, ¼) and 0.01 eV of Gaussian smearing. A learned potential proposed each route, and r²SCAN and HSE06 each relaxed its ends and its elastic band, unless a member's note says otherwise. The other hybrids are single points on HSE06's path, and the other functionals on r²SCAN's. Each member has its own lowest route, so the partner atoms can differ, as well as what the series changes. A route has a start and an end. Each is this route's own local minimum, with the reactants or the products side by side, and their lowest form can lie well under it. Against 10 measured activation energies of H₂'s reaction with dangling bonds and of the H's loss, with zero-point terms, HSE06 was 0.35 eV off on average (16% of their size). That missed our marks, but beat predicting no change between like cases. The others' mean misses were: HISS 0.36 eV (17%), r²SCAN 0.39 eV (18%). At the Si and Ge of a channel, its barriers counted from H₂ in the gas were on average 0.33 eV too low (21%), and its energies to free an H atom 0.48 eV too high (18%). Some of the measured barriers count from H₂ dissolved in the oxide, which could move that first error by 0.1 eV (6%) either way. Those are all in Si, SiGe, SiC or SiO₂, and no other material's, passivant's or step's energy was checked."}, {"for": ["H₂"], "about": "Plane-wave PAW DFT, with waves that fade out about a cutoff of 510 eV and end at 561, the one k-point (¼, ¼, ¼) and 0.01 eV of Gaussian smearing. A learned potential proposed each route, and r²SCAN and HSE06 each relaxed its ends and its elastic band, unless a member's note says otherwise. The other hybrids are single points on HSE06's path, and the other functionals on r²SCAN's. Each member has its own lowest route, so the partner atoms can differ, as well as what the series changes. A route has a start and an end. Each is this route's own local minimum, with the reactants or the products side by side, and their lowest form can lie well under it. A site alone was relaxed once from the clean stack's structure, with no search for lower forms. Against 10 measured activation energies of H₂'s reaction with dangling bonds and of the H's loss, with zero-point terms, HSE06 was 0.35 eV off on average (16% of their size). That missed our marks, but beat predicting no change between like cases. The others' mean misses were: HISS 0.36 eV (17%), r²SCAN 0.39 eV (18%). At the Si and Ge of a channel, its barriers counted from H₂ in the gas were on average 0.33 eV too low (21%), and its energies to free an H atom 0.48 eV too high (18%). Some of the measured barriers count from H₂ dissolved in the oxide, which could move that first error by 0.1 eV (6%) either way. Those are all in Si, SiGe, SiC or SiO₂, and no other material's, passivant's or step's energy was checked."}], "members": [{"member": "H that leaves", "note": "The step is H in the O vacancy → the vacancy + H on a nearby anion, in a cell of charge +1. In HSE06 the program warned that an end may lie above its minimum, which would make the barrier from it too low. In r²SCAN another route's end, with the products placed otherwise, lies 0.28 eV under this one's, so the barrier from there is that much higher. The two paths differ in whether In13–O174, In13–O90 and In38–O126 change, so some of the functionals' spread may come from that.", "HSE06": -0.13, "HISS": 0.0, "r²SCAN": -0.05}, {"member": "H₂", "note": "The step is the O vacancy + H₂ → 2 H on its cations. The two paths differ in whether O129–Hf131 and In3–H252 change, so some of the functionals' spread may come from that.", "HSE06": 0.08, "HISS": -0.13, "r²SCAN": 0.12, "r²SCAN+rVV10": 0.12, "RPBE": 0.47}, {"member": "a proton that strips its H", "note": "The step is H in the O vacancy + H on a nearby anion → the vacancy + H₂, in a cell of charge +2. In r²SCAN another route's start, with the reactants placed otherwise, lies 0.37 eV under this one's, so the barrier from there is that much higher. The two paths differ in whether O129–Hf147 changes, so some of the functionals' spread may come from that.", "HSE06": 0.57, "HISS": 0.55, "r²SCAN": 0.48}], "agreement": {"margin": 0.05, "all methods": {"on_each_member's_sign": {"agree": 1, "disagree": 1, "too_close_to_tell": 1}, "on_each_pair's_order": {"agree": 2, "disagree": 1}}, "HISS against HSE06": {"on_each_member's_sign": {"agree": 1, "disagree": 1, "too_close_to_tell": 1}, "on_each_pair's_order": {"agree": 2, "disagree": 1}, "mean_difference": -0.0333, "mean_absolute_difference_as_percent_of_the_mean_size": 46.2, "mean_absolute_difference_in_changes_between_members_as_percent_of_their_mean_size": 48.6}, "r²SCAN against HSE06": {"on_each_member's_sign": {"agree": 2, "disagree": 0, "too_close_to_tell": 1}, "on_each_pair's_order": {"agree": 3, "disagree": 0}, "mean_difference": 0.01, "mean_absolute_difference_as_percent_of_the_mean_size": 26.9, "mean_absolute_difference_in_changes_between_members_as_percent_of_their_mean_size": 24.3}}}]}